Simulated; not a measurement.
{"formula": "La5PTe4", "space_group": "I4/mmm", "property": "band gap", "method": {"name": "HSE06, without phonons or spin–orbit coupling", "program": "dft", "known_error": "In our tests HSE06 closed several narrow gaps, of up to 0.3 eV, and an optical one of 0.75 eV. A zero can also be false where the real crystal has a lower symmetry."}, "notes": ["The calculation keeps the crystal's symmetry, so it could miss a gap that needs orbitals or charges to order, or atoms to pair."], "structure": {"cell": {"a": 4.502, "c": 32.069}, "sites": [["La", "2a", 0, 0, 0], ["La", "4e", 0, 0, 0.204], ["La", "4e", 0, 0, 0.4098], ["P", "2b", 0, 0, 0.5], ["Te", "4e", 0, 0, 0.101], ["Te", "4e", 0, 0, 0.3052]], "relaxed_in": "r²SCAN+rVV10", "starting_structure": "a calculated one from the Alexandria database"}, "values": {"band_gap_eV": 0.0, "band_gap_with_spin_orbit_eV": null}, "ground_state": {"method": "r²SCAN+rVV10", "program": "dft", "energy_above_hull_meV_per_atom": 36, "band_gap_eV": 0.0, "band_gap_with_spin_orbit_eV": 0.0, "magnetic_order": "none"}, "notes_on_the_results": {"notes": ["HSE06 with spin–orbit coupling wasn't run, since so plain a metal would have no gap with it either."]}, "run_times": {"this_property": ["HSE06 single point with band energies (10 atoms, 49 k-points, bands at 9 k-points): 32 s on 16 vCPUs (AMD EPYC)."]}}